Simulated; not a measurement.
{"formula": "CsCoHP3O10", "space_group": "C2", "property": "band gap", "method": {"name": "HSE06, without phonons or spin–orbit coupling", "program": "dft", "known_error": "In our tests on 44 magnetic insulators of 3d metals, HSE06 missed the measured gap, mostly an edge of absorption, by 0.7 eV on average, and was usually too wide."}, "notes": ["Whether the gap is direct is judged in the zone of the magnetic cell, which is twice as large as the crystal's primitive cell and folds its bands.", "Excitations within a partly filled d shell can absorb light far below this gap.", "The remaining notes are on the crystal's structure and ground state.", "r²SCAN+U can choose the wrong magnetic order, or give one to a crystal that really has none."], "structure": {"cell": {"a": 9.096, "b": 8.813, "c": 6.302, "beta": 112.45}, "sites": [["Cs", "2a", 0, 0, 0], ["Co", "2b", 0, 0.6668, 0.5], ["H", "2b", 0, 0.2557, 0.5], ["P", "2a", 0, 0.5687, 0], ["P", "4c", 0.1802, 0.3848, 0.3948], ["O", "4c", 0.0587, 0.2586, 0.3591], ["O", "4c", 0.0553, 0.6589, 0.8435], ["O", "4c", 0.1419, 0.4582, 0.1419], ["O", "4c", 0.1503, 0.8328, 0.529], ["O", "4c", 0.1636, 0.5111, 0.5485]], "relaxed_in": "r²SCAN+U (U = 2.3 eV on Co)", "starting_structure": "a calculated one from the Open Quantum Materials Database"}, "values": {"band_gap_eV": 2.96, "gap_type": "indirect, but nearly direct", "least_direct_gap_eV": 2.98, "sizes_of_the_largest_moments_within_atomic_spheres_μB": {"Co": 3.19}}, "ground_state": {"method": "r²SCAN+U", "program": "dft", "energy_above_hull_meV_per_atom": 0, "band_gap_eV": 1.62, "magnetic_order": "antiferromagnetic", "kind_of_order_is_decided_in_this_method": false}, "run_times": {"this_property": ["HSE06 single point with band energies (32 atoms, 18 k-points, bands at 6 k-points, spin-polarised): 98 s on 16 vCPUs (Intel Xeon)."]}}